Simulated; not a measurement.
{"formula": "CsPuBr2Cl6", "space_group": "P-1", "property": "relaxed structure and formation energy", "method": {"name": "r²SCAN+U (U = 1 eV on Pu)", "program": "dft", "known_error": "On 18 oxides and halides of Np and Pu in our tests, each left out of the fit of its elements' energies, it missed measured formation enthalpies by 0.04 eV per atom on average, but, partly against estimated enthalpies, it put some halides 0.05 to 0.27 too low."}, "notes": ["A learned potential took the relaxation's first steps, and DFT finished it. No distortion of lower symmetry was looked for, except any that an order of spins or orbitals brings, so the crystal may be unstable against one.", "The values with spin–orbit coupling rest on a further run, with no atom moved and the spins started along c. All the others leave it out.", "The hull is built from a list of measured and predicted phases of these elements, in the same method. Most of those were relaxed by a learned potential and then loosely by DFT, which in a few left the potential's cell as it was.", "The energies of the metals with a U, and of O₂, F₂ and Cl₂, each have a shift that is fitted to measured formation enthalpies.", "The density takes Pu's mass number as 244.", "A label such as Cl1 counts that element's sites, in the structure's order.", "The formation energy is relative to bcc Cs, Pu's fitted energy, solid Br₂ and Cl₂'s fitted energy.", "Our list of phases has no other structure of this formula, so none was compared.", "The moments on plutonium are the spins alone, without the orbital moment, which opposes the spin and is usually as large or larger. The real moments on plutonium, and their order, may be quite different, or they may vanish.", "Plutonium has no stable isotope, so this crystal is radioactive.", "The formation energy isn't corrected for spin–orbit coupling.", "In our tests on NpO₂ and PuO₂, the gap in r²SCAN+U was 0.9 to 1.4 eV too narrow (against the measured gaps in McCleskey et al., J. Appl. Phys. 113, 013515, 2013).", "With spin–orbit coupling a gap in r²SCAN+U is usually too narrow, so it needn't be nearer the real one than the gap without.", "r²SCAN+U can choose the wrong magnetic order, or give one to a crystal that really has none."], "caution": "Some of these results are doubtful; see the notes after them.", "values": {"formation_energy_eV_per_atom": -1.468, "energy_above_hull_meV_per_atom": 71, "band_gap_eV": 0.79, "gap_is_direct": false, "least_direct_gap_eV": 0.81, "density_g_per_cm3": 3.47, "volume_Å3_per_atom": 35.85, "magnetic_order": "ferromagnetic", "kind_of_order_is_decided_in_this_method": false, "net_moment_μB_per_formula_unit": 3.0, "band_gap_with_spin_orbit_eV": 0.68, "dimensions_of_bonding": 3, "is_polar": false, "nearest_neighbours_Å": {"Br–Br": 2.34, "Pu–Cl": 2.51, "Cs–Cl": 3.51}, "neighbours": {"Cs": "6 Cl (2 at 3.51, 2 at 3.61 and 2 at 3.66 Å) and 4 Br (2 at 3.77 and 2 at 3.89 Å)", "Pu": "6 Cl (4 at 2.51 and 2 at 2.55 Å) [PuCl₆ octahedron]", "Br": "1 Br at 2.34 Å and 2 Cs at 3.77 and 3.89 Å", "Cl1": "1 Pu at 2.51 Å and 1 Cs at 3.61 Å", "Cl2": "1 Pu at 2.51 Å and 1 Cs at 3.51 Å", "Cl3": "1 Pu at 2.55 Å and 1 Cs at 3.66 Å"}, "lowest_mixture_of_other_formulas": [{"formula": "Cs2PuCl6", "space_group": "P-3m1", "share_of_atoms": 0.45, "formation_energy_eV_per_atom": -2.257, "structure_is_from": "the Materials Project"}, {"formula": "Br2Cl", "space_group": "P-1", "share_of_atoms": 0.3, "formation_energy_eV_per_atom": -0.054, "structure_is_from": "our own calculations"}, {"formula": "PuCl4", "space_group": "I4_1/a", "share_of_atoms": 0.25, "formation_energy_eV_per_atom": -2.027, "structure_is_by_analogy": true}], "energy_above_that_mixture_meV_per_atom": 71}, "structure": {"cell": {"a": 6.949, "b": 7.295, "c": 7.505, "alpha": 83.56, "beta": 84.19, "gamma": 71.9}, "sites": [["Cs", "1a", 0, 0, 0], ["Pu", "1f", 0.5, 0, 0.5], ["Br", "2i", 0.1504, 0.4384, 0.0739], ["Cl", "2i", 0.1306, 0.1805, 0.5514], ["Cl", "2i", 0.4239, 0.8256, 0.2586], ["Cl", "2i", 0.4542, 0.7349, 0.7369]], "relaxed_in": "r²SCAN+U (U = 1 eV on Pu)", "before_relaxation": {"source": "a calculated one from the Alexandria database", "space_group": "P-1", "cell": {"a": 7.285, "b": 7.498, "c": 7.784, "alpha": 82.71, "beta": 83.87, "gamma": 69.17}, "sites": [["Cs", "1a", 0, 0, 0], ["Pu", "1f", 0.5, 0, 0.5], ["Br", "2i", 0.1492, 0.4263, 0.0709], ["Cl", "2i", 0.1464, 0.1957, 0.5668], ["Cl", "2i", 0.3979, 0.8182, 0.3013], ["Cl", "2i", 0.4743, 0.7573, 0.7566]]}}, "notes_on_the_results": {"notes": ["The lowest orders that were compared lie within 1 meV per magnetic atom of each other, so in this method the crystal would order only below about 10 K, if at all, unless other pairs of spins couple more strongly.", "The magnetic order is undecided, since the lowest states are too close to rank with confidence.", "The gap depends on the order: in r²SCAN+U and on the same k-points, another state, with opposed spins and no net moment, has a gap that is 0.08 eV wider.", "Occupations of the f shells' natural orbitals, out of 1 for each spin, with U = 1 eV on Pu: Pu, majority 0.99 × 3, 0.41, 0.40, 0.37, 0.00 and minority 0.18 × 2, 0.17, 0.06 × 2, 0.05, 0.00. These 5f orbitals are found without spin–orbit coupling, which would mix them, so the real states are combinations of them.", "The electrons with a U may settle in several states, and this is the lowest that a search found in this cell.", "The band gap is indirect, from the zone-boundary point k = (0, 0.5, 0) to the zone-boundary point k = (0.5, 0, 0.5). Both edges of the gap belong to the majority spin. The least direct gap within one spin lies at a point near k = (0.33, 0, 0.47). Here k is in the reciprocal axes of the conventional cell."]}, "run_times": {"relaxation_and_ground_state": ["The learned potential PET-OMat, first guess at the structure, which DFT may not use (10 atoms): 10 s on 4 vCPUs (AMD EPYC).", "r²SCAN+U single point, 6 runs (10 atoms, spin-polarised): from 44 s (3×3×3 k-mesh, light settings) to 2.8 min (24 k-points) on 4 vCPUs (Intel Xeon), summing to 8.8 min.", "r²SCAN+U single point, 10 runs (spin-polarised): from 13 s (10 atoms, 48 k-points, light settings) to 3.1 min (10 atoms, 192 k-points) on 16 vCPUs, summing to 8.3 min.", "r²SCAN+U search for the lowest filling of the orbitals, 2 runs (10 atoms, 8 k-points, spin-polarised, light settings): 39 s to 2.4 min each on 4 vCPUs (Intel Xeon).", "r²SCAN+U relaxation, 4 runs (spin-polarised): from 2.0 min (10 atoms, 144 k-points, 2 steps) to 9.3 min (10 atoms, 48 k-points, 31 steps) on 16 vCPUs, summing to 19 min.", "r²SCAN+U single point with band energies, 3 runs (10 atoms, spin-polarised): from 18 s (36 k-points, bands at 22 k-points) to 2.1 min (144 k-points, bands at 241 k-points) on 16 vCPUs, summing to 3.2 min.", "r²SCAN+U+SOC single point with band energies, 2 runs (10 atoms, 36 k-points): 60 s (bands at 22 k-points) and 4.7 min (with a search for the band edges over many further k-points) on 16 vCPUs (AMD EPYC).", "Together these used 11 vCPU-hours."]}}